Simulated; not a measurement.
{"formula": "Mn3O4", "space_group": "I4_1/amd", "property": "the paramagnet's gap, local moments and mass enhancement, from its d electrons' repulsion", "method": {"name": "DFT+DMFT, starting from the crystal as relaxed in r²SCAN+U (U = 1.7 eV on Mn)", "program": "w2dynamics 1.1.5; Quantum ESPRESSO 7.5; TRIQS 4.0.2", "settings": {"double_counting": "following", "bands": "pbesol", "kelvin": 600, "anion_u": true}, "run_in": "PBEsol+DMFT at 600 K", "by_quantity": ["band gap: PBEsol+DMFT at 600 K, paramagnetic"], "in_general": "Dynamical mean-field theory solves open d shells' density–density repulsion by quantum Monte Carlo, without magnetic order, spin–orbit coupling or correlations between atoms. It starts from DFT, with a fixed U lowering anions' p levels. U is from linear response (±0.5 eV), and J 70% of the atom's. Gaps are mostly within 1 eV of measurement (Fe₂O₃'s is nearly doubled), γ within about threefold. Some Mott insulators stay metallic. This calculation starts from PBEsol's bands. In our tests its gaps on r²SCAN's and PBEsol's bands differed by up to about 0.8 eV, either way. On r²SCAN's its γ was lower in 9 of 10 metals, typically by 15%, and so further below measurement in 8. On r²SCAN's bands over a third of the high-spin oxides of Mn, Fe and Co didn't settle, and so got no values. On PBEsol's, the fluoride MnF₂'s gap is 2 to 4 eV too narrow. Quantum ESPRESSO gives the bands and U. TRIQS gives the orbitals and lattice sums, and w2dynamics the Monte Carlo, which TRIQS repeats. Our own scripts run the loop, fit the self-energy, and derive gaps, masses and γ.", "caveats": ["A broad band may give none, though it holds many states. The gap is found from a self-energy that is continued from imaginary frequencies, so gaps that differ by under about 0.4 eV may differ only by noise.", "Hund's coupling, the double counting and the use of a U on anions were chosen here to suit measured gaps, masses and heat capacities, perhaps including this crystal's."]}, "values": {"paramagnet's_state_by_DMFT_(insulator_semimetal_bad_metal_damped_metal_or_Fermi_liquid)": "insulator", "paramagnet's_gap_by_DMFT_in_eV": 2.4, "magnetic_ions'_share_of_the_states_at_the_poorer_edge_of_the_gap_by_DMFT_taken_as_0_if_there_is_no_gap_or_a_wide_band_sets_it_in_%": 56, "mass_enhancement_by_DMFT": null, "electronic_heat_capacity_coefficient_γ_by_DMFT_per_formula_unit_in_mJ/(mol_K²)": null, "paramagnet's_largest_lasting_local_moment_along_one_axis_by_DMFT_in_μB": 4.8, "largest_instantaneous_local_moment_along_one_axis_by_DMFT_in_μB": 4.83}, "structure": {"origin_choice": 2, "cell": {"a": 5.78, "c": 9.48}, "sites": [["Mn", "4a", 0, 0.75, 0.125], ["Mn", "8d", 0, 0, 0.5], ["O", "16h", 0, 0.0277, 0.258]], "relaxed_in": "r²SCAN+U (U = 1.7 eV on Mn)", "starting_structure": "a measured one from the Crystallography Open Database"}, "notes_on_the_results": {"notes": ["DFT+DMFT of the paramagnet at 600 K, by w2dynamics and TRIQS on Quantum ESPRESSO's PBEsol bands without spin. The p levels are lowered by a fixed U, from linear response in other compounds: 8 eV on O. The d shells have U from linear response and J at 70% of the free atom's: 6.7 and 0.76 eV for Mn1; 6.8 and 0.76 eV for Mn2.", "The paramagnet is an insulator, with a gap of 2.4 eV, where the bands have none. In their nearest 0.5 eV, the main bodies of states are 9% Mn1 d and 56% Mn2 d on the filled side and 0% Mn1 d and 74% Mn2 d on the empty one. Most estimates of the gap, from different parts of the samples, lie between 2.3 and 2.6 eV.", "Mn1's d shell holds 5.14 electrons with its share of the bonds (5.32 in the bands), and that number fluctuates by ±0.41. Electrons in each orbital, lowest level first (x lies along a, and z at right angles to a and b): e (dz²) 1.02; e (dxy) 1.01; t₂ (dx²−y²) 1.03; t₂ (dxz and dyz) 1.04 × 2.", "Mn1's moment is 4.83 μB at any instant, as a root mean square along one axis, and 4.81 μB of that lasts rather than being screened. Its d states peak at about −3.3 and +4.0 eV from the middle of the gap.", "Mn2's d shell holds 4.58 electrons with its share of the bonds (5.17 in the bands), and that number fluctuates by ±0.64. Electrons in each orbital, lowest level first (x lies along a, and z at right angles to a and b): t₂g (dyz) 1.03; t₂g (dxz) 1.03; t₂g (dx²−y²) 1.05; eg (dz²) 1.06; eg (dxy) 0.41.", "Mn2's moment is 3.98 μB at any instant, as a root mean square along one axis, and 3.91 μB of that lasts rather than being screened. Its d states peak at about −2.6, −1.3 and +2.8 eV from the middle of the gap. Peaks that lie over 1 eV away are rough, and may merge. A broad band may give none, though it holds many states. The gap is found from a self-energy that is continued from imaginary frequencies, so gaps that differ by under about 0.4 eV may differ only by noise."]}, "run_times": {"this_calculation": ["Quantum ESPRESSO, DFPT@PBEsol linear-response Hubbard U with its ground state (14 atoms, 2 perturbed atoms, coarse k- and q-meshes): 99 min on 16 vCPUs (AMD EPYC)."]}}